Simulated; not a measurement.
{"formula": "YMn6Ge6", "space_group": "Immm", "property": "Bader charges", "method": {"name": "r²SCAN, with Bader's analysis of the density", "program": "our DFT code", "known_error": "In our tests on over 100 crystals, our DFT code's and VASP's mean charges of an element differed by 0.01 e in the median, and by about 0.3 e at most, in perchlorates, where our DFT code's match a calculation with all the electrons."}, "notes": ["Sites are numbered by element in the order of the structure's list, and are given only where an element's atoms differ by 0.05 e or more.", "A Bader charge is not an oxidation state: in a salt it's usually smaller, and in an alloy it also counts how the atoms share the space.", "Our own script averages the atoms' charges, and gives any maximum of the density on a bond between two like atoms of a non-metal or metalloid to those atoms.", "Electrons between the atoms, as in an electride, count as an atom's unless the density has a maximum there.", "The remaining notes are on the crystal's structure and ground state.", "r²SCAN can give a metal moments that are too large, or that the real one lacks, and can choose the wrong order."], "caution": "The crystal's structure or ground state is in some doubt; see the notes after the results.", "values": {"mean_charges_e": {"Y": 1.62, "Mn": 0.26, "Ge": -0.53}, "charges_of_unlike_sites_e": {"Ge1": -0.43, "Ge2": -0.48, "Ge3": -0.66}, "mean_basin_volumes_Å3": {"Y": 14.0, "Mn": 11.9, "Ge": 17.4}}, "structure": {"cell": {"a": 5.201, "b": 8.142, "c": 8.97}, "sites": [["Y", "2a", 0, 0, 0], ["Mn", "4h", 0, 0.2465, 0.5], ["Mn", "8k", 0.25, 0.25, 0.25], ["Ge", "4g", 0, 0.3465, 0], ["Ge", "4i", 0, 0, 0.3346], ["Ge", "4j", 0.5, 0, 0.1644]], "relaxed_in": "r²SCAN", "starting_structure": "a calculated one from the Alexandria database"}, "ground_state": {"method": "r²SCAN", "program": "our DFT code", "energy_above_hull_meV_per_atom": 49, "magnetic_order": "antiferromagnetic", "kind_of_order_is_decided_in_this_method": false}, "notes_on_the_results": {"notes": ["The remaining notes are on the crystal's structure and ground state.", "Another structure of this formula, one from the Materials Project in space group P6/mmm, lies 13 meV per atom below the crystal.", "The magnetic order is undecided, since the lowest states are too close to rank with confidence."]}, "run_times": {"this_property": ["Our DFT code, r²SCAN single point with Bader charges (52 atoms, 144 k-points, spin-polarised): 10 min on 16 vCPUs (Intel Xeon)."]}}